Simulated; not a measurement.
{"formula": "MnNiCu2", "space_group": "P4/mmm", "property": "optical response and colour of a metal", "method": {"name": "r²SCAN", "program": "dft", "known_error": "In our tests on 21 metals, its reflectance near 633 nm missed the measured one by 4 percentage points in the median, but by 19 to 28 in copper, TiN and AuAl₂, and in an earlier test by 38 in VN."}, "notes": ["The spectrum is that of independent particles, without local fields or spin–orbit coupling. The free electrons' damping isn't calculated, but taken as 0.1 eV. The transitions between bands are smeared by 0.1 eV, and their lifetimes, which would smooth peaks and dips, are left out.", "A reflectance is a flat surface's at normal incidence, and the colour is that of its mirror reflection in daylight. They and ε are means over polarisations. The film is free-standing and has that mean ε, and the sunlight is AM1.5G. The sphere is far smaller than the wavelength, and a value for a range is a mean over photon energy.", "r²SCAN puts the filled d bands of Cu too high, so any transitions from them begin too low, in a true metal by some tenths of an eV. These are the figures of the magnetic order that is given, and can change much with that order. The plasma energy and colour can be far off if the moments are false.", "The lowest plasmon is taken as the first energy at which ε₁ rises through zero with an ε₂ under 2, or under 5 if that zero is sharp. The strongest peak of energy loss can lie far higher. Over 8 eV ε₁ often grazes zero, so the plasmon can be many eV wide, and another zero could have counted. Its energy hasn't been tested against measurement.", "The remaining notes are on the crystal's structure and ground state.", "r²SCAN can give a metal moments that are too large, or that the real one lacks, and can choose the wrong order."], "values": {"unscreened_plasma_energy_of_free_electrons_eV": 5.8, "least_unscreened_plasma_energy_over_polarisations_eV": 5.73, "polarisation_of_plasmon_and_onset": "none, as they are those of the mean ε", "lowest_plasmon_eV": 11.31, "interband_onset_eV": null, "reflectance_percent": {"450 nm": 60, "550 nm": 60, "633 nm": 62, "650 nm": 62}, "permittivity_at_633_nm": {"ε1": -7.2, "ε2": 21}, "interband_ε2": {"0.5 eV": 13, "0.75 eV": 13, "1 eV": 27, "1.25 eV": 41, "1.5 eV": 34, "2 eV": 20, "3 eV": 11, "5 eV": 7.2}, "plasmonic_quality_−ε1/ε2_at_633_nm": 0.34, "colour_CIELAB": {"L*": 82, "a*": 0, "b*": 0, "C*": 0}, "sunlight_absorbed_by_an_opaque_piece_percent": 35, "daylight_through_a_10_nm_film_percent": 21, "width_of_hyperbolic_range_eV": 0.0, "absorption_of_a_small_sphere_in_water_um2_per_um3": {"400 to 700 nm": 16, "700 to 1350 nm": 4.2}, "mean_interband_ε2_from_800_to_2500_nm": 26}, "structure": {"cell": {"a": 3.583, "c": 3.701}, "sites": [["Mn", "1a", 0, 0, 0], ["Ni", "1c", 0.5, 0.5, 0], ["Cu", "2e", 0, 0.5, 0.5]], "relaxed_in": "r²SCAN", "starting_structure": "a calculated one from the Alexandria database"}, "ground_state": {"method": "r²SCAN", "program": "dft", "energy_above_hull_meV_per_atom": 58, "magnetic_order": "ferromagnetic"}, "notes_on_the_results": {"notes": ["The free electrons' plasma energy is 5.80 eV (5.7 across c and 5.9 along c). The mean ε₁ first rises through zero at 1.00 eV, but with an ε₂ of 31 that is too damped to count as a plasmon. The lowest zero that is sharp, or has little loss, is the plasmon at 11.31 eV.", "Up to 8 eV, the mean ε₂ of the transitions between bands has a local peak of 43 at 1.3 eV. It is already over 1 at 0.3 eV, the lowest energy that is looked at, so no onset is given. A clear window, in which it stays under 1 just above the plasmon, is looked for only where the plasmon lies under 5 eV.", "At 633 nm, depending on the polarisation, it reflects 63% across c and 58% along c, a contrast of 5 points.", "The absorption of a small sphere of it in water has no strong, clear peak between 0.5 and 5 eV, but rises to 71 μm² per μm³ by 5 eV. The sphere's plasmon needs ε₁ near −3.5 and a small ε₂.", "From 7.28 eV to 7.75 eV, ε₁ is negative for one polarisation and positive for another, and that is the widest of several such stretches. But to count as hyperbolic it has to be larger in size than ε₂ in both, and no such range is 0.05 eV wide. Within that stretch it comes nearest at 7.48 eV, where ε is −0.56 + 3.2i across c and 0.27 + 3.3i along c."]}, "run_times": {"this_property": ["r²SCAN single point with independent-particle optics (4 atoms, 4,356 k-points, 1,089-point k-mesh for the optics, 67 bands, k·p interpolation between the k-points, spin-polarised): 2.6 min on 4 vCPUs (Intel Xeon)."]}}